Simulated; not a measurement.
{"formula": "BaYAlTe4", "space_group": "P2_1/m", "property": "relaxed structure and formation energy", "method": {"name": "r²SCAN+rVV10", "program": "dft"}, "notes": ["A learned potential took the relaxation's first steps, and DFT finished it. No distortion of lower symmetry was looked for, except any that an order of spins or orbitals brings, so the crystal may be unstable against one.", "The values with spin–orbit coupling rest on a further run, with no atom moved. All the others leave it out.", "The hull is built from a list of measured and predicted phases of these elements, in the same method. Most of those were relaxed by a learned potential and then loosely by DFT, which in a few left the potential's cell as it was.", "In our tests the cohesive energies of 22 transition metals missed by 0.4 eV per atom on average, and a compound carries its elements' errors in proportion.", "A label such as Te1 counts that element's sites, in the structure's order.", "The formation energy is relative to bcc Ba, hcp Y (ferromagnetic in r²SCAN+rVV10, unlike the real metal; the moments lower that metal by about 40 meV per Y atom), fcc Al and trigonal Te.", "Our list of phases has no other structure of this formula, so none was compared.", "Without spin–orbit coupling, a narrow gap in r²SCAN+rVV10 of a compound of Sb, Te, Hg or Tl can be too wide as well as too narrow.", "With spin–orbit coupling a gap in r²SCAN+rVV10 is usually too narrow, so it needn't be nearer the real one than the gap without."], "structure": {"cell": {"a": 7.229, "b": 7.581, "c": 9.169, "beta": 107.55}, "sites": [["Ba", "2e", 0.2245, 0.25, 0.0531], ["Y", "2e", 0.2327, 0.25, 0.5579], ["Al", "2e", 0.769, 0.25, 0.6752], ["Te", "2e", 0.5482, 0.25, 0.3995], ["Te", "2e", 0.5771, 0.25, 0.8703], ["Te", "4f", 0.0157, 0.5101, 0.7204]], "relaxed_in": "r²SCAN+rVV10", "before_relaxation": {"source": "a calculated one from the Alexandria database", "space_group": "P2_1/m", "cell": {"a": 7.308, "b": 7.665, "c": 9.27, "beta": 107.33}, "sites": [["Ba", "2e", 0.2255, 0.25, 0.0527], ["Y", "2e", 0.2326, 0.25, 0.5577], ["Al", "2e", 0.7681, 0.25, 0.673], ["Te", "2e", 0.5458, 0.25, 0.3993], ["Te", "2e", 0.5735, 0.25, 0.866], ["Te", "4f", 0.0142, 0.5098, 0.7187]]}}, "values": {"formation_energy_eV_per_atom": -1.365, "energy_above_hull_meV_per_atom": 90, "cohesive_energy_eV_per_atom": 4.27, "band_gap_eV": 1.09, "gap_is_direct": false, "least_direct_gap_eV": 1.39, "density_g_per_cm3": 5.29, "volume_Å3_per_atom": 34.22, "magnetic_order": "none", "formation_energy_with_spin_orbit_eV_per_atom": -1.356, "band_gap_with_spin_orbit_eV": 0.97, "least_direct_gap_with_spin_orbit_eV": 1.34, "dimensions_of_bonding": 3, "is_polar": false, "nearest_neighbours_Å": {"Al–Te": 2.55, "Y–Te": 3.05, "Ba–Te": 3.33}, "neighbours": {"Ba": "8 Te (6 at 3.33 to 3.58 and 2 at 4.04 Å) and 1 Al at 4.00 Å [1 more Te at 4.47 Å]", "Y": "8 Te (6 at 3.05 to 3.21 and 2 at 4.08 Å) and 2 Al at 3.70 and 3.82 Å [1 more Te at 4.72 Å]", "Al": "4 Te (1 at 2.55, 1 at 2.57 and 2 at 2.61 Å) [AlTe₄ tetrahedron, angles 98 to 112°]", "Te1": "1 Al at 2.55 Å, 3 Y (1 at 3.05 and 2 at 4.08 Å) and 1 Ba at 3.33 Å", "Te2": "1 Al at 2.57 Å, 1 Y at 3.18 Å and 3 Ba (1 at 3.45 and 2 at 4.04 Å)", "Te3": "1 Al at 2.61 Å, 2 Y at 3.16 and 3.21 Å and 2 Ba at 3.56 and 3.58 Å"}, "lowest_mixture_of_other_formulas": [{"formula": "BaAl2Te4", "space_group": "P4/nbm", "share_of_atoms": 0.5, "formation_energy_eV_per_atom": -1.061, "structure_is_from": "the Materials Project"}, {"formula": "BaY2Te4", "space_group": "Pnma", "share_of_atoms": 0.5, "formation_energy_eV_per_atom": -1.85, "structure_is_from": "the Materials Project"}], "energy_above_that_mixture_meV_per_atom": 90}, "notes_on_the_results": {"notes": ["Through its 8 Te, Ba shares faces with 2 Y, edges with 4 Ba, 2 Y and 3 Al, and corners with 2 Ba, 4 Y and 2 Al. Through its 8 Te, Y shares faces with 2 Ba, edges with 2 Ba, 4 Y and 4 Al, and corners with 4 Ba and 2 Y. Through its 4 Te, Al shares edges with 3 Ba and 4 Y, and corners with 2 Ba.", "No moments survive from a start with parallel spins.", "The band gap is indirect, from Γ to the zone-boundary point k = (0.5, 0, 0). The least direct gap lies at the zone-boundary point k = (0.5, 0, 0). Here k is in the reciprocal axes of the conventional cell."], "on_the_method": {"known_error": "On compounds with a large volume per atom in our tests, it missed measured formation enthalpies by 0.06 eV per atom and volumes by 1.7% on average. Its competing phases and elements may have used any of our builds. Put on one zero, their energies agreed within 0.13 meV per atom in nine of ten, but about one magnetic run in fifty ended in another state."}}, "run_times": {"relaxation_and_ground_state": ["The learned potential PET-MAD, first guess at the structure, which DFT may not use (14 atoms): 12 s on 4 vCPUs (AMD EPYC).", "r²SCAN+rVV10 single point, 2 runs (14 atoms): 11 s (18 k-points) and 32 s (24 k-points, spin-polarised) on 4 vCPUs (AMD EPYC).", "r²SCAN+rVV10 single point (14 atoms, 80 k-points): 10 s on 16 vCPUs (AMD EPYC).", "r²SCAN+rVV10 relaxation (14 atoms, 24 k-points, 6 steps): 16 s on 16 vCPUs (AMD EPYC).", "r²SCAN+rVV10 single point with band energies, 2 runs (14 atoms, 24 k-points): 10 s (bands at 30 k-points) and 16 s (bands at 74 k-points) on 16 vCPUs (AMD EPYC).", "r²SCAN+rVV10+SOC single point with band energies, 2 runs (14 atoms, 18 k-points): 18 s (bands at 14 k-points) and 20 s (with a search for the band edges over many further k-points) on 16 vCPUs (AMD EPYC).", "Together these used 28 vCPU-minutes."]}}